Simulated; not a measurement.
{"formula": "C13H15O4P", "space_group": "P2_1", "property": "refractive index and optical absorption", "method": {"name": "r²SCAN+rVV10 by independent particles, moved to HSE06's gap, without excitons, local fields, phonons or spin–orbit coupling", "program": "dft", "known_error": "In our tests on three crystals of molecules or rare-gas atoms the refractive index was 6 to 9% too high, partly because their relaxed cells are denser than the measured ones."}, "notes": ["Local fields, which are strong in a molecule or a molecular ion, would lower the index most along its bonds, and can halve the birefringence, though they hardly changed a carbonate's.", "The onsets rest on HSE06's gap, which is too narrow in such crystals, and leave out excitons, which lower a real edge and so take back much of that error, or reverse it. In our two tests, that gap lay 0.3 and 0.4 eV above the measured edge of absorption.", "Coordinates of k are in the reciprocal axes of the conventional cell.", "The remaining notes are on the crystal's structure and ground state.", "In a crystal of molecules, the gap in r²SCAN+rVV10 was typically 35 to 45% narrower than by G₀W₀ in our tests."], "structure": {"cell": {"a": 7.974, "b": 6.075, "c": 12.285, "beta": 95.54}, "sites": [["C", "2a", 0.0295, 0, 0.1841], ["C", "2a", 0.0698, 0.2081, 0.3642], ["C", "2a", 0.0998, 0.0184, 0.3022], ["C", "2a", 0.132, 0.2255, 0.4721], ["C", "2a", 0.1534, 0.5799, 0.8383], ["C", "2a", 0.1942, 0.8493, 0.3519], ["C", "2a", 0.2306, 0.0557, 0.524], ["C", "2a", 0.2618, 0.8637, 0.4622], ["C", "2a", 0.2992, 0.0729, 0.6344], ["C", "2a", 0.3614, 0.6937, 0.514], ["C", "2a", 0.3968, 0.9046, 0.6806], ["C", "2a", 0.4275, 0.7131, 0.6205], ["C", "2a", 0.4585, 0.1024, 0.849], ["H", "2a", -0.0051, 0.3416, 0.3266], ["H", "2a", 0.036, 0.8277, 0.1589], ["H", "2a", 0.0454, 0.4766, 0.0771], ["H", "2a", 0.1059, 0.3714, 0.5185], ["H", "2a", 0.1633, 0.758, 0.8302], ["H", "2a", 0.2049, 0.5352, 0.9208], ["H", "2a", 0.2314, 0.5054, 0.7801], ["H", "2a", 0.2172, 0.7008, 0.306], ["H", "2a", 0.2742, 0.2204, 0.6796], ["H", "2a", 0.3277, 0.1303, 0.8644], ["H", "2a", 0.4138, 0.2041, 0.1613], ["H", "2a", 0.3862, 0.547, 0.468], ["H", "2a", 0.4657, 0.5726, 0.074], ["H", "2a", 0.5071, 0.5849, 0.6592], ["H", "2a", 0.5097, 0.2427, 0.8078], ["P", "2a", 0.1558, 0.1466, 0.0928], ["O", "2a", 0.1018, 0.0892, 0.9763], ["O", "2a", 0.1472, 0.398, 0.1186], ["O", "2a", 0.3458, 0.0847, 0.1235], ["O", "2a", 0.472, 0.9067, 0.7853]], "relaxed_in": "r²SCAN+rVV10", "starting_structure": "a measured one from the Crystallography Open Database"}, "values": {"refractive_index_at_long_wavelengths": 1.78, "electronic_permittivity": 3.17, "refractive_index_at_589_nm": 1.84, "refractive_index_at_589_nm_by_polarisation": {"at 23° from a": 1.61, "along b": 1.82, "at 29° from c": 2.06}, "birefringence_at_long_wavelengths": 0.378, "birefringence_at_589_nm": 0.448, "abbe_number": 17, "onset_of_direct_absorption_at_1_per_μm_eV": 3.87, "onset_above_band_gap_eV": 0.04, "onset_of_direct_absorption_at_10_per_μm_eV": 3.9, "direct_absorption_at_589_nm_per_μm": 0, "efficiency_of_an_ideal_solar_cell_0.5_μm_thick_by_direct_absorption_percent": 0.1}, "ground_state": {"method": "r²SCAN+rVV10", "program": "dft", "energy_above_hull_meV_per_atom": 132, "magnetic_order": "none"}, "notes_on_the_results": {"notes": ["Every transition is moved up by 0.71 eV, which makes the least direct gap 3.87 eV, as in HSE06. The band gap in HSE06 is 3.83 eV, and without phonons nothing is absorbed between the two.", "The transition across r²SCAN+rVV10's least direct gap, at a point near k = (0.17, 0, −0.45), is weak: its Kane energy 2|p|²/m is 0.40 eV, as a mean over polarisations. The first transition at that point whose mean Kane energy is 1 eV or more lies 0.80 eV higher. But absorption is strong just above that gap, so the transition across the least direct gap doesn't describe the edge.", "Some polarisation reaches 1 per μm at 3.87 eV, and at 4.13 eV all of them do, a spread of 0.26 eV. The first polarisation lies along b and the last at 32° from c, 90° apart.", "Up to 11 eV, the mean ε₂, smoothed by 0.1 eV, has 5 peaks, of which the lowest in energy and the most prominent are 1.7 at 4.2 eV, 9.6 at 4.9 eV, 2.1 at 5.6 eV and 1.1 at 7.6 eV.", "The remaining notes are on the crystal's structure and ground state.", "Its volume ends 5% smaller than in the measured structure from which it began. The calculation leaves out thermal and zero-point expansion."]}, "run_times": {"this_property": ["HSE06 single point with band energies (66 atoms, 12 k-points, bands at 7 k-points): 42 s on 16 vCPUs (AMD EPYC).", "r²SCAN+rVV10 single point with independent-particle optics (66 atoms, 32 k-points, 16-point k-mesh for the optics, 246 bands, k·p interpolation between the k-points): 44 s on 16 vCPUs (AMD EPYC).", "r²SCAN+rVV10 single point with independent-particle optics (66 atoms, 32 k-points, 1 k-point for the optics, 90 empty bands): 40 s on 16 vCPUs (AMD EPYC).", "Together these used 34 vCPU-minutes."]}}